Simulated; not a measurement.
{"series": "RhF6* + B* → RhF5* + BF* on Rh(111)", "what_changes": "the layer that covers the face", "about": "These values are gathered from the members' own records, and the series may have further members that aren't given here. A pair of members is compared in the methods that have both. The methods disagree on it if two put it in opposite orders, each by more than any stated margin, and it's otherwise too close to tell if one is within that margin. Signs are counted likewise. A percentage is null where the mean size is within the margin. Agreement between methods doesn't show that they're right.", "quantities": [{"quantity": "the top above the reactants, in eV", "methods_and_checks": ["Plane-wave PAW DFT. rev-vdW-DF2 made the structures and vibrations, from starts that learned potentials proposed, and r²SCAN+rVV10, optB88-vdW and RPBE are single points on those structures. optB88-vdW is close kin to rev-vdW-DF2, so their agreement shows little. RPBE has no dispersion, so it binds large fragments too weakly, to the slab and to each other. A star marks what is adsorbed. Energies are electronic, with no zero-point energy unless they say so. PET-MAD ran with D3 dispersion. A covered cell keeps its whole layer, and no barrier to getting through that is counted. Against 15 barriers of small molecules on Ru, Rh, Ir and NiAl, derived from measurements (three are those of functionals that match molecular beams, one of them RPBE), the mean absolute error was 0.41 eV (46% of the mean size) in rev-vdW-DF2, 0.50 (55%) in r²SCAN+rVV10, 0.35 (39%) in optB88-vdW and 0.16 (18%) in RPBE. On average rev-vdW-DF2 put the 7 from the gas 0.56 eV (77%) too low, the 5 splittings on the surface 0.29 eV (31%) too low and the 3 recombinations 0.28 eV (22%) too high. In rev-vdW-DF2, 29 differences between them of over 0.2 eV (0.87 on average) were 58% off, and 86% had the right sign. So rev-vdW-DF2 missed our pass mark (0.2 eV and 25%, with differences under 50% off and 85% right in sign). RPBE met it. Trends between faces are barely tested. No measured case had a halogen, a precursor or a large ligand, or was on Mo or a silicide. That check is of clean faces. Among spectators only two values were checked, water's binding among O on Ru and CO's barrier to burning among O on Rh (with 0.44 of a layer, against the measured 0.5), and the mean absolute error was 0.18 eV (20% of the mean size) in rev-vdW-DF2, 0.33 (37%) in r²SCAN+rVV10, 0.18 (21%) in optB88-vdW and 0.27 (30%) in RPBE. These are too few for a pass."], "members": [{"member": "none", "rev-vdW-DF2": 0.5, "r²SCAN+rVV10": 0.47, "optB88-vdW": 0.49, "RPBE": 0.68}, {"member": "B*, 24 in the cell, or 23.8 a nm²", "note": "On the lowest proposed path DFT couldn't converge this step's saddle, so the barrier is only an estimate, which may be too high or too low. Its own record lists doubts. ", "r²SCAN+rVV10": 2.1, "optB88-vdW": 1.88, "RPBE": 2.09}]}]}